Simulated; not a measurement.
{"film": "amorphous In–Ga–Zn oxide (In:Ga:Zn = 5:1:6)", "defect": "one H in an oxygen vacancy", "method": "Plane-wave PAW DFT in VASP 6.6.1, with the potentials In_d, Ga_d_GW, Zn, O and H, at 450 eV, in a periodic amorphous cell of about 72 metal atoms, made self-consistent at the one k-point (¼, ¼, ¼). Each run begins with a rough one in PBEsol, which in a charged cell gives a BRMIX warning, as it starts from neutral atoms. Every run is a single point at a structure that r²SCAN relaxed in our DFT code, in a cell that a learned potential had quenched. A defect's structure is a minimum from a search about one site. It needn't be the lowest there, nor its charge the stable one. The cell has one defect for about 100 O, and a uniform background cancels any charge. Its O are matched to the perfect film's by the least movement, which also names any vacant site, and a distance from the defect is from the nearest of that site and its H. r²SCAN and LAK are meta-GGAs, and HSE06 is a screened hybrid. A quadrupole coupling, as NMR sees it, is C_Q = eQV_zz/h, where V_zz is the largest principal value in size of the electric field gradient at the nucleus, with the atoms at rest and no spin. η is that tensor's asymmetry, from 0 to 1, and near 1 the sign of C_Q means little. Q is 2.85783 for ²H, −25.58 for ¹⁷O, 772 for ¹¹⁵In, 107 for ⁷¹Ga and 122 for ⁶⁷Zn, in mb (Pyykkö, Mol. Phys. 116, 1328, 2018), the last good to 8%. The cores are frozen, so their polarisation is left out. The atoms described are any H, any hydroxyl's O, the nearest metal to any H on metal and, where electrons are trapped, the nearby metal or pair of metals whose spheres gain most s electrons in r²SCAN. Beside an H, those must also match the metals that hold the electrons in our DFT code. If that leaves no O or no metal, the most changed one is added, which is that within 4 Å whose 1s level the defect moves most, up or down. In, Ga and Zn count as bonded to O within 2.65, 2.35 and 2.5 Å, and to H within 2.45, 2.2 and 2.25, and H to O within 1.3.", "film's_making": "The film is modelled by 7 cubic, periodic and stoichiometric cells of 162 atoms, with no surface and no hydrogen of their own. A learned potential cooled each from a melt, at 10 K/ps from 1,900 to 700 K, at no pressure. 1 more of this film's cells was dropped for beginning to crystallise. r²SCAN relaxed the cells to zero pressure, though a cube keeps a shear stress of about 1 GPa, and aged them: it put a vacancy (neutral, and +2) or a proton at each O, or a hydride beside each metal atom, relaxed, undid that and relaxed again, and kept any form that was over 0.04 eV lower with no O–O or metal–metal bond. A wider search can still find lower ones. A sputtered or ALD film isn't made so, and its structure may differ.", "known_errors": "Against PySCF's r²SCAN with all electrons in 11 small molecules, the gradients at In, Ga and Zn were on average 10 to 12% too small with the usual potentials, and 2 to 4% with semicore ones, which free the next s and p shells. With either they were about 4% too small at O, and 3% too large at H. In four cells of amorphous InGaZnO₄, semicore potentials raised In's by 10%, Ga's by 9% and Zn's by 4%. No value here is corrected for that. In five defects' cells with the usual potentials, a cutoff of 600 eV or four k-points moved an element's in r²SCAN by under 1% on average. No larger cell was tried, and no second code has repeated a film.", "lab_check": "Against seven measured couplings of Zn, Ga and O in crystalline oxides and hydroxides, r²SCAN's median miss was 20%, which misses our bar of 15%, LAK's 20% and HSE06's 18%. r²SCAN's were 20 to 26% too small at three Ga, 43% at the one Zn, and up to 17% too large at three O. With semicore potentials, which we tried afterwards, its median miss was 18%. We found none at In or H, or in a film.", "series": "Quadrupole couplings: single H atoms in oxygen vacancies in amorphous In–Ga–Zn oxide (In:Ga:Zn = 5:1:6)", "cell": {"name": "cell 1, site 149", "atoms_with_no_defect": "In30 Ga6 Zn36 O90", "side_Å": 12.66, "film's_density_g/cm³": 6.14}, "charge": "+1", "hydrogen_is": "H on metal", "metals_about_the_vacant_site_in_the_perfect_film": "In2Zn2", "atoms_within_4_Å_of_the_defect_or_described_below,_by_their_numbers_in_this_cell,_xyz_in_Å": "the vacant site: 0.16 0.54 1.08; H 161: 0.00 0.00 0.00; In 25: -1.79 -0.16 0.06; Zn 40: 0.72 -1.40 1.06; Zn 61: -0.42 0.52 3.39; O 82: 2.35 -0.37 0.41; O 143: -2.03 0.30 2.10; O 90: 1.11 1.56 -1.59; In 26: 2.21 1.68 0.12; O 129: -1.13 -2.13 1.00; Zn 63: 2.02 -1.36 -1.30; O 115: -2.12 1.99 -0.26; Zn 58: -1.91 2.55 1.68; Zn 39: -0.69 2.34 -1.69; O 88: 2.22 2.58 2.03; O 121: -0.77 2.42 3.38; O 94: 1.33 -2.91 -0.22; O 148: -1.15 0.55 -3.06; O 113: 1.58 -2.09 2.67; O 133: 1.44 0.60 4.21; O 85: -3.18 -1.23 -1.01; O 92: -0.73 -1.24 4.16; Zn 42: 3.03 1.37 3.40; O 83: 1.31 -1.83 -3.05; Zn 51: 3.32 -1.45 1.88; In 17: -0.54 -3.91 0.07; In 13: -2.16 -2.23 2.80", "nuclei": [{"nucleus": "²H of atom 161", "is": "an H on metal", "neighbours_(and_how_many_O_each_metal_has)": "In at 1.80 Å (4 O), Zn at 1.90 Å (4 O); nearest O at 2.42 and 2.49 Å", "C_Q_MHz": {"r²SCAN": 0.045, "LAK": 0.047, "HSE06": 0.045}, "η": {"r²SCAN": 0.52, "LAK": 0.53, "HSE06": 0.53}}, {"nucleus": "¹⁷O of atom 82", "is": "the most changed O within 4 Å", "neighbours_(and_how_many_O_each_metal_has)": "Zn at 2.01 Å (4 O), Zn at 2.04 Å (4 O), Zn at 2.06 Å (4 O), In at 2.08 Å (4 O)", "from_the_defect_Å": 2.42, "in_the_perfect_film": "Zn at 1.97 Å (4 O), Zn at 2.02 Å (4 O), In at 2.11 Å (5 O), Zn at 2.12 Å (5 O)", "moved_from_there_Å": 0.27, "in_the_perfect_film_in_r²SCAN": {"C_Q_MHz": 3.22, "η": 0.13}, "C_Q_MHz": {"r²SCAN": -2.73, "LAK": -2.59, "HSE06": -2.94}, "η": {"r²SCAN": 0.92, "LAK": 0.94, "HSE06": 0.89}}, {"nucleus": "¹¹⁵In of atom 25", "is": "the nearest metal to an H on metal", "neighbours": "O at 2.06, 2.10, 2.20 and 2.28 Å; H at 1.80 Å; nearest metal Zn at 2.97 Å", "from_the_defect_Å": 1.8, "in_the_perfect_film": "O at 2.07, 2.08, 2.17, 2.17 and 2.23 Å; nearest metal Zn at 3.01 Å", "moved_from_there_Å": 0.15, "in_the_perfect_film_in_r²SCAN": {"C_Q_MHz": 211, "η": 0.98}, "C_Q_MHz": {"r²SCAN": -221, "LAK": -221, "HSE06": -235}, "η": {"r²SCAN": 0.41, "LAK": 0.42, "HSE06": 0.41}}], "other_atoms_within_4_Å": {"columns": "the atom (and its neighbours), its distance from the defect in Å, C_Q in MHz in the perfect film in r²SCAN, the same here in r²SCAN, LAK and HSE06, and η here in r²SCAN", "rows": ["Zn 40 (4 O and 1 H, was 5 O) 1.90 14.0 21.3 22.0 21.9 0.48", "Zn 61 (4 O, was 5 O) 2.38 13.0 47.3 48.3 47.5 0.38", "O 143 (In3Zn2, was In3Zn) 2.42 -1.05 1.87 1.80 1.97 0.38", "O 90 (In2Zn) 2.49 3.85 4.41 4.13 4.65 0.42", "In 26 (4 O, was 5 O) 2.54 179 353 347 373 0.29", "O 129 (In3Zn) 2.61 2.13 -1.48 -1.37 -1.68 0.99", "Zn 63 (4 O) 2.76 26.9 26.5 27.0 27.1 0.49", "O 115 (InZn3) 2.92 2.10 1.55 1.46 1.61 0.64", "Zn 58 (5 O, was 4 O) 2.95 12.7 15.1 15.6 15.2 0.37", "Zn 39 (5 O) 2.97 -20.3 -18.8 -19.2 -19.3 0.34", "O 88 (In2Zn2) 3.06 -2.67 -3.22 -3.02 -3.45 0.46", "O 121 (InZn3) 3.11 2.16 1.94 1.88 2.05 0.82", "O 94 (In2Zn2) 3.21 2.94 2.96 2.77 3.12 0.86", "O 148 (In3Zn) 3.32 -2.10 -2.26 -2.19 -2.34 0.55", "O 113 (Zn4) 3.38 -3.81 -3.43 -3.32 -3.55 0.57", "O 133 (Zn4) 3.39 1.25 1.70 1.69 1.68 0.29", "O 85 (In2Zn2) 3.56 4.19 3.68 3.45 3.87 0.63", "O 92 (In2Zn2) 3.66 -2.23 1.64 1.52 1.78 0.74", "Zn 42 (4 O) 3.78 -11.0 -10.2 -10.4 -10.6 0.60", "O 83 (In2Zn2, was InZn2) 3.79 3.98 3.13 2.87 3.32 0.72", "Zn 51 (4 O) 3.81 -14.0 17.2 17.5 17.6 0.76", "In 17 (5 O) 3.95 252 269 265 285 0.28", "In 13 (6 O) 4.00 -93 -153 -153 -159 0.88"]}, "run_times": ["r²SCAN ground state, with core levels and field gradients, in VASP, 2 runs (162 atoms): 570 to 756 s each on 16 vCPUs (AMD EPYC, Intel Xeon).", "LAK ground state, with core levels and field gradients, in VASP (162 atoms): 452 s on 16 vCPUs (AMD EPYC).", "HSE06 ground state, with core levels and field gradients, in VASP (162 atoms): 2,560 s on 16 vCPUs (AMD EPYC)."]}